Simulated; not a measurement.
{"formula": "ZnCl2", "space_group": "P2_1/c", "property": "effective masses", "method": {"name": "r²SCAN+rVV10 without spin–orbit coupling or phonons, as the bare bands' conductivity masses, averaged over each edge's carriers at 300 K", "program": "The DFT code and BoltzTraP2 26.3.1", "known_error": "We have no test on bands as narrow as its holes', whose masses depend strongly on the functional, and whose real carriers often hop as small polarons, while in our tests the electrons' masses of 12 semiconductors were 8% off HSE06's."}, "notes": ["A carrier's mass is the harmonic mean over directions.", "The distance to the next band is the least at one k-point, among the states within 0.1 eV of the edge.", "The remaining notes are on the crystal's structure and ground state.", "The gap of a halide in r²SCAN+rVV10 is typically 25 to 35% too narrow, by our tests."], "structure": {"cell": {"a": 6.449, "b": 11.085, "c": 13.63, "beta": 117.97}, "sites": [["Zn", "4e", 0.142, -0.0007, 0.311], ["Zn", "4e", 0.2668, 0.6736, 0.4321], ["Zn", "4e", 0.3554, 0.6639, 0.1855], ["Cl", "4e", 0.0247, 0.6638, 0.8733], ["Cl", "4e", 0.0377, 0.1667, 0.3744], ["Cl", "4e", 0.0454, 0.5026, 0.3774], ["Cl", "4e", 0.4551, 0.6688, 0.6211], ["Cl", "4e", 0.4564, 0.1697, 0.1258], ["Cl", "4e", 0.4638, 0.0036, 0.6246]], "relaxed_in": "r²SCAN+rVV10", "starting_structure": "a calculated one from the Materials Project"}, "values": {"electron_mass_mₑ": 0.43, "electron_masses_by_direction_mₑ": {"at 5° from c": 0.4, "along b": 0.44, "at 5° from the normal to the bc plane": 0.45}, "electron_density_of_states_mass_mₑ": 0.42, "effective_density_of_conduction_states_at_300_K_per_cm3": 6.9e+18, "conduction_bottom_at": "Γ", "distance_to_the_next_conduction_band_eV": 0.89, "hole_mass_mₑ": 3.1, "hole_masses_by_direction_mₑ": {"along b": 3.0, "at 19° from a": 3.1, "at 19° from the normal to the ab plane": 3.3}, "hole_density_of_states_mass_mₑ": 4.6, "effective_density_of_valence_states_at_300_K_per_cm3": 2.5e+20, "valence_top_at": "Γ", "distance_to_the_next_valence_band_eV": 0.0}, "ground_state": {"method": "r²SCAN+rVV10", "program": "dft", "energy_above_hull_meV_per_atom": 0, "magnetic_order": "none"}, "run_times": {"this_property": ["r²SCAN+rVV10 single point with band energies, 6 runs (36 atoms, 12 k-points): from 24 s (bands at 22 k-points) to 4.4 min (bands at 320 k-points) on 16 vCPUs (Intel Xeon), summing to 16 min.", "BoltzTraP2, band interpolation and Boltzmann transport (36 atoms, 14 bands, 585 irreducible k-points): 10 s on 4 vCPUs (AMD EPYC).", "Together these used 4.4 vCPU-hours."]}}